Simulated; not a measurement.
{"formula": "CsGaAsH", "space_group": "P3m1", "property": "effective masses", "method": {"name": "r²SCAN+rVV10 without spin–orbit coupling or phonons, as the bare bands' conductivity masses, averaged over each edge's carriers at 300 K", "program": "The DFT code and BoltzTraP2 26.3.1", "known_error": "In our tests against HSE06 with spin–orbit coupling, r²SCAN's mean masses were 8% off for the electrons of 12 semiconductors and 13% off for the holes of nine, which were mostly too light."}, "notes": ["A carrier's mass is the harmonic mean over directions.", "The distance to the next band is the least at one k-point, among the states within 0.1 eV of the edge.", "Spin–orbit coupling splits a degenerate valence top, and can make the holes' density-of-states mass lighter.", "The remaining notes are on the crystal's structure and ground state.", "The gap in r²SCAN+rVV10 is typically 20 to 30% too narrow, by our tests."], "structure": {"cell": {"a": 4.12, "c": 6.543}, "sites": [["Cs", "1a", 0, 0, 0], ["Ga", "1b", "1/3", "2/3", 0.4609], ["As", "1c", "2/3", "1/3", 0.5793], ["H", "1b", "1/3", "2/3", 0.2141]], "relaxed_in": "r²SCAN+rVV10", "starting_structure": "a calculated one from the Alexandria database"}, "values": {"electron_mass_mₑ": 0.11, "electron_masses_by_direction_mₑ": {"in the ab plane": 0.08, "along c": 0.65}, "electron_density_of_states_mass_mₑ": 0.15, "effective_density_of_conduction_states_at_300_K_per_cm3": 1.5e+18, "conduction_bottom_at": "A", "distance_to_the_next_conduction_band_eV": 1.64, "hole_mass_mₑ": 0.62, "hole_masses_by_direction_mₑ": {"in the ab plane": 0.44, "along c": 4.3}, "hole_density_of_states_mass_mₑ": 2.3, "effective_density_of_valence_states_at_300_K_per_cm3": 8.7e+19, "valence_top_at": "A", "distance_to_the_next_valence_band_eV": 0.0}, "ground_state": {"method": "r²SCAN+rVV10", "program": "dft", "energy_above_hull_meV_per_atom": 0, "magnetic_order": "none"}, "notes_on_the_results": {"notes": ["Two bands meet at the valence top, to within 5 meV."]}, "run_times": {"this_property": ["r²SCAN+rVV10 single point with band energies, 6 runs (4 atoms, 144 k-points): from 4 s (bands at 1 k-point) to 8 s (bands at 320 k-points) on 4 vCPUs (AMD EPYC), summing to 34 s.", "BoltzTraP2, band interpolation and Boltzmann transport (4 atoms, 4 bands, 402 irreducible k-points): 8 s on 4 vCPUs (Intel Xeon).", "Together these used 2.8 vCPU-minutes."]}}